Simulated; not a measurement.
{"material": "amorphous Si₄O₅N₂", "defect": "Sn in place of Si", "method": "These results are calculated by density functional theory, in the hybrid HSE06 unless a key names another functional. The film is modelled by 6 periodic cells, with no surface, which were chosen from 32 for a low energy, a wide gap and few dangling bonds. First learned NEP potentials quenched them from the melt at about 4 K/ps and a chosen density, with springs against gas molecules, and the learned PET-MAD-S 1.6 annealed those. r²SCAN then aged each by keeping whichever of over 100 local disturbances lowered it, and r²SCAN+rVV10 relaxed it to zero stress. Plain r²SCAN then relaxed its atoms once more. Each site is a random Si atom of a cell. The film only relaxes about the defect, and isn't melted or annealed with it, so an impurity that was there during growth may be bonded otherwise. Our plane-wave PAW DFT code relaxed each charge at fixed volume and spin, first in r²SCAN (500 eV) from distorted starts and from the neighbouring charges' structures, and then in HSE06 (450 eV) from the best of those, at the k-point (¼, ¼, ¼), with Γ too for the band edges. Spin–orbit coupling and zero-point motion are left out. Charged cells have Kumagai and Oba's correction, and vertical levels that of Gake et al., both in our own code, with the film's dielectric constants from perturbation theory in r²SCAN, at Γ in one to three of its cells.", "known_error": "In our tests, mostly on vacancies, H and main-group guests in oxides and nitrides, a site's thermodynamic level in HSE06 moved by 0.05 eV in VASP at the same structures (root mean square), by 0.2 in a cell four times as large, and by 0.2 with 60% more starts, which moved a mean of six sites by 0.1. Most hardly moved, and a few by 1 eV or more. Those starts moved HSE06's vertical levels by 0.4 eV, and formation energies in both HSE06 and r²SCAN by 0.2, apart from two sites in Si₃N₄. Where we compared them, HSE06's gaps of such cells lay from about 1.5 eV under measured ones (SiO₂ and AlN) to about 1 over (Nb₂O₅), so whether a level near an edge is in a real film's gap isn't settled.", "check_against_measurements": "We found no measured level of an identified defect in an amorphous nitride. In HSE06, eleven vertical levels in amorphous oxides were 0.9 eV from measured absorption, photoemission and detrapping energies (root mean square), which misses our bar of 0.6, though an absorption also has the attraction that these leave out. The error in a change was 1.2 eV, against 2.1 for predicting none. HSE06's thermodynamic levels in two silicate glasses failed against redox potentials in melts: under 80% of pairs were in order, and changes were worse than predicting none. A melt compensates each charge and these cells don't, and the errors follow the defect's charge, by about 1 eV for each unit.", "warnings": ["Some of these results are doubtful; see the notes after them."], "definitions": "A level is the Fermi level at which two relaxed charges are equal in energy, whatever barrier lies between them. A vertical level keeps the atoms of its first charge, and has no attraction between electron and hole. Each method's edges are its own highest filled and lowest empty levels of the same cell with nothing added. They can be tail states, and they and the film's own traps can lie on the miscoordinated atoms that a fast quench leaves. U is the level at which a charge gains an electron less that at which it loses one. It is given only at sites where every carrier is on or beside the defect, and the spin on the Sn changes in both steps with no bond between anions made or broken, so its mean needn't be the difference of the mean levels. A carrier counts as spread if under about half of it lies in a sphere of 15 atoms' volume. So small a cell can't hold a shallow, hydrogen-like state. A state with no unpaired electron is spin-restricted. Each method has its own state of each charge, which is the lowest that it found, except that one with a spread carrier has to be 0.7 eV lower to count, and one with a carrier trapped elsewhere 0.5 eV. Charges that weren't tried can be lower, as the film itself can trap further carriers. A bond is any contact within 0.45 Å of the covalent radii's sum that no third atom bridges at over 80°. Formation energies have the Fermi level at the method's own valence edge, and exchange atoms with grey Sn and Si. They leave out what the glass itself gained, where undoing the defect shows a gain. If the Sn held all the change, its formal valence would be the charge plus 4. An atom's spin or share is that in its Voronoi cell.", "charges_tried": ["+1", "0", "−1", "−2"], "site": "1 of 6", "place_angstrom": [10.71, 4.64, 2.61], "bonds_of_the_Si_that_was_there_in_r2scan": "O at 1.64, O at 1.66, N at 1.75, N at 1.75 Å", "the_host_cells_atoms_by_number_of_bonds_in_r2scan": {"N": {"3": 20}, "O": {"2": 50}, "Si": {"4": 40}}, "structure_before_relaxing_made_from_the_r2scan_host": {"lattice_angstrom": [[11.574, -0.04, 0.203], [-0.044, 11.236, -0.075], [0.204, -0.074, 11.599]], "positions_angstrom": {"N1": [2.67, 6.9, 1.96], "N2": [1.54, 3.91, 9.04], "N3": [3.67, 4.65, 10.01], "N4": [10.98, 0.37, 2.3], "N5": [0.62, 5.3, 3.11], "N6": [0.27, 7.25, 7.81], "N7": [1.15, 5.14, 0.28], "N8": [6.5, 8.74, 4.16], "N9": [10.29, 5.96, 1.54], "N10": [2.75, 3.07, 4.61], "N11": [1.92, 1.65, 2.44], "N12": [7.87, 10.14, 11.27], "N13": [1.7, 2.28, 6.72], "N14": [1.36, 7.11, 5.52], "N15": [8.42, 1.54, 7.54], "N16": [3.26, 4.47, 2.18], "N17": [1.49, 9.8, 2.0], "N18": [11.43, 2.34, 4.51], "N19": [8.1, 7.32, 2.9], "N20": [2.43, 0.16, 0.03], "O21": [5.03, 6.6, 9.18], "O22": [5.14, 10.23, 11.0], "O23": [9.09, 9.21, 4.62], "O24": [10.49, 8.68, 2.41], "O25": [7.11, 7.86, 7.9], "O26": [2.79, 9.64, 9.6], "O27": [0.71, 4.52, 5.67], "O28": [4.56, 1.7, 6.12], "O29": [4.95, 10.43, 5.58], "O30": [8.1, 6.98, 5.73], "O31": [11.71, 1.29, 11.48], "O32": [6.52, 8.1, 10.41], "O33": [8.93, 1.25, 0.52], "O34": [4.67, 2.24, 2.72], "O35": [6.33, 2.94, 8.44], "O36": [5.36, 6.6, 2.75], "O37": [9.65, 4.29, 3.81], "O38": [0.66, 7.75, 0.39], "O39": [8.67, 1.97, 4.79], "O40": [6.57, 4.82, 10.17], "O41": [9.39, 6.57, 8.12], "O42": [7.19, 5.27, 7.56], "O43": [3.96, 11.08, 2.03], "O44": [6.07, 8.76, 1.37], "O45": [10.72, 8.95, 6.55], "O46": [6.19, 0.11, 3.42], "O47": [8.95, 7.99, 0.44], "O48": [11.11, 3.14, 2.02], "O49": [4.96, 9.07, 8.33], "O50": [9.83, 3.55, 6.44], "O51": [6.29, 0.99, 0.99], "O52": [2.81, 6.11, 7.8], "O53": [3.79, 3.86, 7.25], "O54": [8.78, 3.76, 8.95], "O55": [-0.03, 10.13, 4.14], "O56": [10.63, 6.48, 5.3], "O57": [3.46, 11.07, 7.55], "O58": [9.87, 8.58, 9.67], "O59": [10.29, 10.28, -0.01], "O60": [2.61, 8.63, 7.2], "O61": [1.62, 1.22, 9.22], "O62": [2.36, 2.65, 11.34], "O63": [7.38, 11.01, 5.55], "O64": [10.97, 2.32, 8.45], "O65": [6.02, 0.39, 7.92], "O66": [7.38, 1.24, 10.1], "O67": [10.99, 6.29, 10.4], "O68": [3.18, 8.76, 0.27], "O69": [9.99, 0.11, 6.04], "O70": [4.81, 6.0, 0.34], "Si71": [4.82, 0.29, 6.83], "Si72": [9.46, 7.47, 1.89], "Si73": [10.55, 7.19, 9.12], "Si74": [10.32, 9.93, 5.36], "Si75": [7.99, 6.66, 7.31], "Si76": [7.72, 0.6, 11.55], "Si77": [11.48, 6.28, 0.26], "Si78": [3.31, 2.71, 6.21], "Si79": [1.83, 5.39, 1.9], "Si80": [1.97, 8.3, 1.23], "Si81": [9.33, 9.21, 11.08], "Si82": [0.55, 5.83, 4.74], "Si83": [7.03, 1.47, 8.54], "Si84": [4.16, 6.0, 1.83], "Si85": [5.09, 5.49, 10.39], "Si86": [9.56, 2.81, 7.87], "Si87": [7.22, 4.23, 8.8], "Si88": [0.19, 1.89, 2.67], "Si89": [10.39, 0.54, 0.69], "Si90": [3.44, 9.58, 8.15], "Si91": [3.52, 10.02, 10.98], "Si92": [2.18, 4.1, 10.68], "Si93": [6.43, 7.84, 2.67], "Si94": [6.4, 9.29, 11.47], "Si95": [2.42, 0.09, 1.76], "Si96": [11.45, 9.98, 2.73], "Si97": [1.88, 7.21, 7.16], "Si98": [5.89, 7.92, 8.93], "Si99": [1.03, 2.44, 8.3], "Si100": [5.31, 0.81, 2.28], "Si101": [11.34, 7.48, 6.39], "Si102": [2.99, 4.64, 8.42], "Si103": [8.55, 0.85, 5.99], "Si104": [1.13, 3.0, 5.26], "Si105": [1.7, 1.26, 10.84], "Si106": [8.04, 8.01, 4.49], "Si107": [6.23, 10.35, 4.61], "Si108": [3.19, 2.88, 2.95], "Si109": [9.87, 3.07, 4.88], "Sn110": [10.71, 4.64, 2.61]}}, "gap_in_hse06_ev": 5.95, "gap_in_r2scan_ev": 4.99, "levels": [{"charges": "+1/0", "above_valence_edge_in_hse06_ev": 0.06, "below_conduction_edge_in_hse06_ev": 5.89, "above_valence_edge_in_r2scan_ev": -0.35, "notes_on_hse06": ["Here a carrier lies mainly on the film's atoms beyond the defect's first neighbours at charge +1, in a trap that the film has anyway or that the defect made."]}, {"charges": "0/−1", "above_valence_edge_in_hse06_ev": 4.07, "below_conduction_edge_in_hse06_ev": 1.88, "above_valence_edge_in_r2scan_ev": 3.24}, {"charges": "−1/−2", "above_valence_edge_in_hse06_ev": 3.63, "below_conduction_edge_in_hse06_ev": 2.31, "above_valence_edge_in_r2scan_ev": 2.92}, {"charges": "0/−2", "above_valence_edge_in_hse06_ev": 3.85, "below_conduction_edge_in_hse06_ev": 2.1, "above_valence_edge_in_r2scan_ev": 3.08}], "vertical_levels": [{"from_charge": "0", "to_charge": "−1", "above_valence_edge_in_hse06_ev": 5.82, "below_conduction_edge_in_hse06_ev": 0.13}, {"from_charge": "−1", "to_charge": "0", "above_valence_edge_in_hse06_ev": 2.21, "below_conduction_edge_in_hse06_ev": 3.74}, {"from_charge": "−1", "to_charge": "−2", "above_valence_edge_in_hse06_ev": 6.0, "below_conduction_edge_in_hse06_ev": -0.06, "notes_on_hse06": ["Here it lies within the conduction band."]}, {"from_charge": "−2", "to_charge": "−1", "above_valence_edge_in_hse06_ev": 2.15, "below_conduction_edge_in_hse06_ev": 3.8}], "u_by_charge_in_hse06_ev": {"−1": -0.43}, "states_in_hse06": [{"charge": "+1", "unpaired_electrons": 1, "carriers": "some trapped elsewhere in the film", "lowest_of_the_charges_tried_at_fermi_levels": "below 0.06 eV", "formation_energy_in_r2scan_ev": 4.06, "correction_included_in_hse06_ev": 0.47, "bonds_of_the_added_Sn": "O at 1.93, O at 1.95, N at 1.97, N at 2.04 Å", "atoms_with_most_spin": [{"atom": "N10", "spin": 0.67, "from_the_added_atom_angstrom": 4.7, "bonds": "Si at 1.79, Si at 1.81, Si at 1.81 Å"}, {"atom": "N11", "spin": 0.15, "from_the_added_atom_angstrom": 4.3, "bonds": "Si at 1.79, Si at 1.80, Si at 1.81 Å"}], "unpaired_electrons_tried_in_either_method": [1], "starts": {"HSE06": 3, "r²SCAN": 8}, "largest_force_ev_per_angstrom": 0.03, "relaxed_positions_of_atoms_that_moved_over_0.15_angstrom": {"N9": [10.25, 6.17, 1.35], "N15": [8.45, 1.41, 7.7], "O27": [0.86, 4.5, 5.66], "O37": [9.31, 4.07, 3.97], "O39": [8.61, 1.77, 4.95], "O45": [10.6, 8.81, 6.47], "O46": [6.22, 0.17, 3.57], "O47": [8.85, 8.13, 0.39], "O48": [11.11, 2.88, 1.93], "O50": [9.94, 3.35, 6.52], "O56": [10.66, 6.32, 5.31], "O63": [7.38, 10.84, 5.72], "O64": [10.99, 2.21, 8.58], "O66": [7.28, 1.38, 10.2], "O69": [10.01, 0.01, 6.15], "Si72": [9.42, 7.61, 1.8], "Si86": [9.58, 2.69, 7.97], "Si103": [8.54, 0.68, 6.16], "Si109": [9.76, 2.89, 4.97], "Sn110": [10.49, 4.62, 2.54]}}, {"charge": "0", "unpaired_electrons": 0, "lowest_of_the_charges_tried_at_fermi_levels": "above 0.06 eV and below 3.85 eV", "formation_energy_in_r2scan_ev": 3.71, "bonds_of_the_added_Sn": "O at 1.93, O at 1.94, N at 1.97, N at 2.04 Å", "unpaired_electrons_tried_in_either_method": [0], "starts": {"HSE06": 1, "r²SCAN": 7}, "largest_force_ev_per_angstrom": 0.01, "relaxed_positions_of_atoms_that_moved_over_0.15_angstrom": {"N9": [10.24, 6.17, 1.35], "N15": [8.44, 1.41, 7.68], "O37": [9.33, 4.1, 3.97], "O39": [8.62, 1.79, 4.91], "O47": [8.84, 8.13, 0.39], "O48": [11.07, 2.87, 1.91], "O50": [9.87, 3.37, 6.51], "O63": [7.38, 10.87, 5.69], "O66": [7.28, 1.36, 10.18], "Si72": [9.41, 7.61, 1.8], "Si103": [8.54, 0.7, 6.13], "Si109": [9.79, 2.91, 4.96], "Sn110": [10.51, 4.62, 2.53]}}, {"charge": "−1", "unpaired_electrons": 1, "carriers": "on or beside the defect", "formation_energy_in_r2scan_ev": 6.95, "correction_included_in_hse06_ev": 0.19, "bonds_of_the_added_Sn": "O at 2.01, O at 2.01, N at 2.07, N at 2.26 Å", "atoms_with_most_spin": [{"atom": "Sn110", "spin": 0.53}, {"atom": "N9", "spin": 0.17, "from_the_added_atom_angstrom": 2.1, "bonds": "Si at 1.67, Si at 1.69, Sn at 2.07 Å"}, {"atom": "O37", "spin": 0.11, "from_the_added_atom_angstrom": 2.0, "bonds": "Si at 1.58, Sn at 2.01 Å"}], "unpaired_electrons_tried_in_either_method": [1], "starts": {"HSE06": 1, "r²SCAN": 12}, "largest_force_ev_per_angstrom": 0.014, "relaxed_positions_of_atoms_that_moved_over_0.15_angstrom": {"N9": [10.35, 6.34, 1.35], "N12": [7.85, 10.27, 11.15], "N15": [8.44, 1.38, 7.74], "O24": [10.47, 8.82, 2.33], "O37": [9.43, 4.18, 4.17], "O38": [0.82, 7.89, 0.23], "O39": [8.64, 1.81, 4.97], "O46": [6.2, 0.19, 3.57], "O47": [8.79, 8.2, 0.39], "O48": [11.21, 2.86, 1.9], "O50": [9.95, 3.29, 6.6], "O63": [7.38, 10.88, 5.71], "O64": [10.99, 2.19, 8.67], "O66": [7.24, 1.42, 10.21], "O67": [11.07, 6.4, 10.32], "O68": [3.31, 8.83, 0.35], "O69": [10.01, 0.02, 6.16], "Si72": [9.43, 7.67, 1.78], "Si77": [11.56, 6.45, 0.18], "Si81": [9.31, 9.35, 10.99], "Si86": [9.59, 2.65, 8.04], "Si103": [8.55, 0.71, 6.16], "Si109": [9.84, 2.91, 5.02], "Sn110": [10.16, 4.52, 2.33]}}, {"charge": "−2", "unpaired_electrons": 0, "carriers": "on or beside the defect", "lowest_of_the_charges_tried_at_fermi_levels": "above 3.85 eV", "formation_energy_in_r2scan_ev": 9.87, "correction_included_in_hse06_ev": 0.99, "bonds_of_the_added_Sn": "O at 2.07, O at 2.13, N at 2.22 Å", "unpaired_electrons_tried_in_either_method": [0, 2], "starts": {"HSE06": 1, "r²SCAN": 28}, "largest_force_ev_per_angstrom": 0.023, "relaxed_positions_of_atoms_that_moved_over_0.15_angstrom": {"N5": [0.75, 5.22, 3.18], "N9": [10.31, 6.16, 1.46], "O37": [9.39, 4.19, 3.95], "O39": [8.67, 1.83, 4.87], "O47": [8.83, 8.15, 0.45], "O48": [10.95, 2.83, 1.88], "Sn110": [9.33, 4.21, 1.88]}}], "notes_on_the_results": {"warnings": ["HSE06 often shares a hole between two O in silica, as at five of our six sites of Al there, where spin resonance finds it on one."]}}